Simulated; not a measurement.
{"formula": "CaPt2Sn", "space_group": "P6_3/mmc", "property": "Mössbauer parameters", "of": {"nucleus": "119Sn"}, "method": {"name": "r²SCAN", "program": "dft", "known_error": "In our tests its isomer shifts missed 27 measured ones by 0.12 mm/s on average, and its splittings were typically a quarter off, and too large for tin(II)."}, "notes": ["The parameters are for atoms at rest. Velocities are for the γ ray of 23.87 keV. The splitting has the sign of eQVzz, for the excited level's tabulated quadrupole moment Q of −132 mb (Stone, IAEA, INDC(NDS)-0833, 2021).", "The isomer shift is against CaSnO₃ or SnO₂, from the density at the nucleus by a straight line that is fitted to the measured shifts of 27 sites. How well it ranks similar crystals hasn't been tested.", "Spin–orbit coupling is left out, which can move the gradients at and beside Pt and Sn. In our tests it moved some heavy elements' by next to nothing, and Bi's in Bi₂Se₃ by over half."], "structure": {"cell": {"a": 4.53, "c": 9.154}, "sites": [["Ca", "2c", "1/3", "2/3", 0.25], ["Pt", "4f", "1/3", "2/3", 0.5845], ["Sn", "2a", 0, 0, 0]], "relaxed_in": "r²SCAN", "starting_structure": "a calculated one from the Alexandria database"}, "values": {"sites": {"Sn": {"isomer_shift_mm_per_s": 1.6, "quadrupole_splitting_mm_per_s": -1.25, "Vzz_1e21_V_per_m2": 15.1, "asymmetry": 0, "Vzz_axis": "along c"}}}, "ground_state": {"method": "r²SCAN", "program": "dft", "energy_above_hull_meV_per_atom": 89, "magnetic_order": "none"}, "notes_on_the_results": {"notes": ["By Löwdin's projections, Sn's valence shell holds 1.41 s and 2.78 p electrons, of which the p orbital along the axis of Vzz holds 0.86 electrons, and the two across it 0.96 each on average. These counts move charge from anions to cations, so they compare only between sites with like neighbours, and to about 0.03 electron. In our tests an imbalance of under 0.2 electron followed the gradient poorly. In a few test crystals an s electron was worth about +3.6 mm/s of shift, and a p electron −0.4."]}, "run_times": {"this_property": ["r²SCAN single point with electric field gradients (8 atoms, 2,916 k-points): 18 s on 16 vCPUs (Intel Xeon).", "r²SCAN single point with electric field gradients (8 atoms, 1,372 k-points): 29 s on 4 vCPUs (Intel Xeon).", "r²SCAN single point (8 atoms, 726 k-points): 27 s on 4 vCPUs (Intel Xeon).", "Together these used 8.5 vCPU-minutes."]}}